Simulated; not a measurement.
{"formula": "TaVFe2", "space_group": "P4/mmm", "property": "Bader charges", "method": {"name": "r²SCAN, with Bader's analysis of the density", "program": "our DFT code", "known_error": "In our tests on over 100 crystals, our DFT code's and VASP's mean charges of an element differed by 0.01 e in the median, and by about 0.3 e at most, in perchlorates, where our DFT code's match a calculation with all the electrons."}, "notes": ["A Bader charge is not an oxidation state: in a salt it's usually smaller, and in an alloy it also counts how the atoms share the space.", "Our own script averages the atoms' charges, and gives any maximum of the density on a bond between two like atoms of a non-metal or metalloid to those atoms.", "Electrons between the atoms, as in an electride, count as an atom's unless the density has a maximum there.", "The values leave out spin–orbit coupling.", "The remaining notes are on the crystal's structure and ground state.", "r²SCAN puts the magnetic metals Cr, Fe and Co too low in energy beside many of their compounds, so one that has been made can seem unstable, most of all where that element is among its competing phases.", "r²SCAN can give a metal moments that are too large, or that the real one lacks, and can choose the wrong order."], "values": {"mean_charges_e": {"Ta": 0.71, "V": 0.83, "Fe": -0.77}, "mean_basin_volumes_Å3": {"Ta": 15.0, "V": 10.6, "Fe": 14.2}}, "structure": {"cell": {"a": 2.969, "c": 6.128}, "sites": [["Ta", "1a", 0, 0, 0], ["V", "1b", 0, 0, 0.5], ["Fe", "2h", 0.5, 0.5, 0.2702]], "relaxed_in": "r²SCAN", "starting_structure": "a calculated one from the Alexandria database"}, "ground_state": {"method": "r²SCAN", "program": "our DFT code", "energy_above_hull_meV_per_atom": 108, "magnetic_order": "ferrimagnetic"}, "run_times": {"this_property": ["Our DFT code, r²SCAN single point with Bader charges (4 atoms, 3,872 k-points, spin-polarised): 2.0 min on 4 vCPUs (Intel Xeon)."]}}